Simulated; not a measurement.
{"formula": "Pt2TeSe3", "space_group": "C2/m", "property": "dielectric response", "method": {"name": "r²SCAN perturbation theory for the field, and r²SCAN+rVV10 finite displacements for the vibrations, at 0 K", "program": "dft", "known_error": "In our tests against measurements, in r²SCAN, electronic permittivities over 5, in transition metals' compounds, were typically 16% too high (12 crystals), and static ones under 20 in those compounds were 13% off (10, mostly measured at room temperature)."}, "notes": ["The indices and the reflectance, at normal incidence, hold well below the gap and above the vibrations, and the polarisability is by Clausius and Mossotti's relation. A single permittivity is a mean over directions, and the single index and the reflectance follow from the mean electronic permittivity. The principal indices are listed lowest first, and the birefringence is their spread.", "Tensors have x along a and y in the plane of a and b, and a Born tensor is that of the atom at its site's listed position, with a row for each direction of the field. An element's sites are numbered in the structure's order.", "The listed frequencies are harmonic, at Γ and transverse, with each degenerate set given once. Stability away from Γ wasn't calculated.", "The remaining notes are on the crystal's structure and ground state.", "Without spin–orbit coupling, a narrow gap in r²SCAN+rVV10 of a compound of Sb, Te, Hg or Tl can be too wide as well as too narrow."], "caution": "Some of these results are doubtful; see the notes after them.", "structure": {"cell": {"a": 15.853, "b": 3.764, "c": 13, "beta": 131.43}, "sites": [["Pt", "4i", 0.2456, 0, 0.1201], ["Pt", "4i", 0.253, 0, 0.6249], ["Te", "4i", 0.1233, 0, 0.1916], ["Se", "4i", 0.1472, 0, 0.7079], ["Se", "4i", 0.362, 0, 0.5468], ["Se", "4i", 0.3615, 0, 0.0506]], "relaxed_in": "r²SCAN+rVV10", "starting_structure": "a calculated one from the Alexandria database"}, "values": {"static_permittivity": 16.6, "electronic_permittivity": 15.8, "ionic_permittivity": 0.8, "refractive_index": 3.98, "principal_refractive_indices": [3.183, 4.29, 4.348], "birefringence": 1.166, "reflectance_below_the_gap": 0.358, "electronic_polarisability_Å3_per_formula_unit": 28.9, "static_permittivity_tensor": [[14.3, 0, -4.6], [0, 20.2, 0], [-4.6, 0, 15.4]], "electronic_permittivity_tensor": [[13.8, 0, -4.1], [0, 18.9, 0], [-4.1, 0, 14.8]], "born_charges_e": [{"site": "Pt1", "mean": 1.58, "tensor": [[0.95, 0, -1.41], [0, 2.7, 0], [-1.06, 0, 1.1]]}, {"site": "Pt2", "mean": 1.42, "tensor": [[0.93, 0, -1.0], [0, 2.01, 0], [-1.31, 0, 1.34]]}, {"site": "Te", "mean": -0.02, "tensor": [[0.04, 0, 0.47], [0, -0.11, 0], [0.39, 0, 0.02]]}, {"site": "Se1", "mean": -0.73, "tensor": [[-0.25, 0, 0.57], [0, -1.3, 0], [0.75, 0, -0.64]]}, {"site": "Se2", "mean": -1.24, "tensor": [[-0.66, 0, 0.57], [0, -1.82, 0], [0.48, 0, -1.24]]}, {"site": "Se3", "mean": -1.01, "tensor": [[-1.01, 0, 0.8], [0, -1.47, 0], [0.75, 0, -0.57]]}], "infrared_active_frequencies_cm-1": [39, 62, 94, 149, 155, 168, 170, 186, 200, 203, 206, 209, 211, 217, 221], "permittivity_that_each_adds": [0.02, 0.0, 0.0, 0.06, 0.02, 0.01, 0.0, 0.01, 0.0, 0.01, 0.01, 0.34, 0.26, 0.06, 0.0], "other_optical_frequencies_cm-1": [43, 60, 82, 91, 91, 146, 158, 163, 175, 182, 190, 196, 198, 200, 204, 205, 207, 220], "highest_polar_longitudinal_frequency_cm-1": 221}, "ground_state": {"method": "r²SCAN+rVV10", "program": "dft", "energy_above_hull_meV_per_atom": 34, "magnetic_order": "none"}, "notes_on_the_results": {"notes": ["Light that passes straight through the layers has indices of 4.290 and 4.348, which differ by 0.058. The least direct gap is only 0.78 eV in r²SCAN+rVV10, whose gaps are usually too narrow, so the electronic permittivity and the figures that grow with it may be too large. In our tests r²SCAN's ε∞ was 7% above measurement in GaAs, but 29% in Cu₂O, whose band edge has d states.", "For a field straight across the layers the static permittivity is 10.2. Of the 0.80 that the ions add to the mean permittivity, 0.34 comes from the vibration at 209 cm⁻¹ (kinetic energy 52% Se and 45% Pt) and 0.26 from that at 211 cm⁻¹ (56% Se and 42% Pt). The polar vibrations' mean frequency, weighted by what each adds and taken over inverse squares, is 200 cm⁻¹. That leaves out those under 149 cm⁻¹, which together add only 0.02.", "The lowest optical vibration's kinetic energy is 50% Pt, 38% Se and 12% Te, and the highest one's 57% Se and 42% Pt.", "Spin–orbit coupling more than halves the gap in r²SCAN+rVV10, so these values, which leave it out, may be far off.", "With so narrow a gap the electronic permittivity can be far off.", "The structure's symmetry forbids piezoelectricity."]}, "run_times": {"this_property": ["r²SCAN+rVV10 finite-difference Γ-point phonons with their ground state (12 atoms, 120 k-points): 8.3 min on 16 vCPUs (Intel Xeon).", "r²SCAN DFPT permittivity and Born charges with their ground state (12 atoms, 120 k-points, further k-points of its own for the field's response): 5.9 min on 16 vCPUs (Intel Xeon).", "Together these used 3.8 vCPU-hours."]}}